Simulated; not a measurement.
{"formula": "MgIr7", "space_group": "Fm-3m", "property": "relaxed structure and formation energy", "method": {"name": "r²SCAN", "program": "dft", "known_error": "On alloys and other crystals with few anions or none in our tests, it missed measured formation enthalpies by 0.05 eV per atom and volumes by 1.5% on average. Its competing phases and elements may have used one too. Put on one zero, their energies agreed within 0.13 meV per atom in nine of ten, but about one magnetic run in fifty ended in another state."}, "notes": ["A learned potential took the relaxation's first steps, and DFT finished it. No distortion of lower symmetry was looked for, except any that an order of spins or orbitals brings, so the crystal may be unstable against one.", "The values with spin–orbit coupling rest on a further run, with no atom moved. All the others leave it out.", "The hull is built from a list of measured and predicted phases of these elements, in the same method. Most of those were relaxed by a learned potential and then loosely by DFT, which in a few left the potential's cell as it was.", "In our tests the cohesive energies of 22 transition metals missed by 0.4 eV per atom on average, and a compound carries its elements' errors in proportion.", "The states at the Fermi level are averaged over about 0.1 eV.", "A label such as Ir1 counts that element's sites, in the structure's order.", "The formation energy is relative to hcp Mg and fcc Ir.", "Our list of phases has no other structure of this formula, so none was compared."], "structure": {"cell": {"a": 7.697}, "sites": [["Mg", "4a", 0, 0, 0], ["Ir", "4b", 0.5, 0.5, 0.5], ["Ir", "24d", 0, 0.25, 0.25]], "relaxed_in": "r²SCAN", "before_relaxation": {"source": "a calculated one from the Alexandria database", "space_group": "Fm-3m", "cell": {"a": 7.755}, "sites": [["Mg", "4a", 0, 0, 0], ["Ir", "4b", 0.5, 0.5, 0.5], ["Ir", "24d", 0, 0.25, 0.25]]}}, "values": {"formation_energy_eV_per_atom": -0.155, "energy_above_hull_meV_per_atom": 0, "cohesive_energy_eV_per_atom": 6.6, "band_gap_eV": 0.0, "states_at_fermi_level_per_eV_per_atom": 0.73, "unenhanced_sommerfeld_coefficient_mJ_per_K2_per_mol_of_atoms": 1.73, "density_g_per_cm3": 19.95, "volume_Å3_per_atom": 14.25, "magnetic_order": "none", "formation_energy_with_spin_orbit_eV_per_atom": -0.162, "band_gap_with_spin_orbit_eV": 0.0, "states_at_fermi_level_with_spin_orbit_per_eV_per_atom": 0.78, "dimensions_of_bonding": 3, "is_polar": false, "nearest_neighbours_Å": {"Ir–Ir": 2.72, "Mg–Ir": 2.72}, "neighbours": {"Mg": "12 Ir at 2.72 Å [cuboctahedron]", "Ir1": "12 Ir at 2.72 Å [cuboctahedron]", "Ir2": "10 Ir at 2.72 Å and 2 Mg at 2.72 Å [cuboctahedron]"}, "lowest_mixture_of_other_formulas": [{"formula": "MgIr3", "space_group": "Imm2", "share_of_atoms": 0.5, "formation_energy_eV_per_atom": -0.28, "structure_is_by_analogy": true}, {"formula": "Ir", "share_of_atoms": 0.5}], "energy_above_that_mixture_meV_per_atom": -15}, "notes_on_the_results": {"notes": ["The relaxed crystal is itself among the listed phases, one from Alexandria.", "No lower state came from starting with parallel spins."]}, "run_times": {"relaxation_and_ground_state": ["The learned potential PET-MAD, first guess at the structure, which DFT may not use (8 atoms): 14 s on 4 vCPUs (AMD EPYC).", "r²SCAN single point, 5 runs (8 atoms): from 4 s (7×7×7 k-mesh, spin-polarised, light settings) to 7 s (9×9×9 k-mesh) on 4 vCPUs, summing to 28 s.", "r²SCAN relaxation (8 atoms, 7×7×7 k-mesh, 5 steps): 5 s on 4 vCPUs (AMD EPYC 9R45).", "r²SCAN single point with band energies (8 atoms, 7×7×7 k-mesh, bands at 72 k-points): 7 s on 4 vCPUs (AMD EPYC 9R14).", "r²SCAN single point with density of states (8 atoms, 6×6×6 k-mesh, 12×12×12 k-mesh for the density of states): 9 s on 4 vCPUs (Intel Xeon Platinum 8488C).", "r²SCAN+SOC single point with density of states (8 atoms, 6×6×6 k-mesh, 12×12×12 k-mesh for the density of states): 29 s on 4 vCPUs (Intel Xeon 6975P-C).", "Together these used 6.1 vCPU-minutes."]}}